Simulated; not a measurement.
{"formula": "VPd4Pt3", "space_group": "Immm", "property": "magnetic ground state among collinear orders", "method": {"name": "r²SCAN", "program": "dft", "known_error": "On metals of V to Ni other than oxides and halides in our tests, it told rightly whether a magnet has a net moment or is an antiferromagnet in 82 of 96, made strong magnets' net moments 14% too large on average, and gave moments to 13 of 22 that have no magnetic order. Its competing phases and elements may have used any of our builds. Put on one zero, their energies agreed within 0.13 meV per atom in nine of ten, but about one magnetic run in fifty ended in another state."}, "notes": ["The moments are spins alone, and a site's is that within a sphere whose radius is about 0.4 of its atom's shortest bond.", "A label such as Pd1 counts that element's sites, in the structure's order.", "The values with spin–orbit coupling rest on a further run, with no atom moved and the spins started along c. All the others leave it out.", "Plain r²SCAN's moments in the antiferromagnetic metals that we tested were about right where the measured ones are large, but 1 to 2 μB too high where those are about 2 μB or less. Plain r²SCAN also gives moments, small or large, to many metals that have no magnetic order."], "caution": "Some of these results are doubtful; see the notes after them.", "values": {"magnetic_order": "antiferromagnetic", "kind_of_order_is_decided_in_this_method": true, "net_moment_μB_per_formula_unit": 0.0, "site_moments_μB": {"V": [1.34, -1.34], "Pd1": [0.04, -0.04]}, "with_spin_orbit": {"sizes_of_spin_moments_μB": {"V": 1.34}}, "without_it_on_the_same_k_points": {"sizes_of_spin_moments_μB": {"V": 1.35}}, "list_of_orders": [{"order": "the ground state's order (spins opposed in all of the V–V pairs at 3.88 Å, all at 3.92 Å and half at 8.27 Å)", "energy_meV_per_magnetic_atom": -5.8}, {"order": "parallel spins", "energy_meV_per_magnetic_atom": 0}, {"order": "spins opposed in none of the V–V pairs at 3.88 Å, none at 3.92 Å and all at 8.27 Å", "energy_meV_per_magnetic_atom": 9.5}, {"order": "spins opposed in half of the V–V pairs at 3.88 Å, all at 3.92 Å and half at 8.27 Å", "energy_meV_per_magnetic_atom": 37}]}, "structure": {"cell": {"a": 3.88, "b": 3.917, "c": 15.596}, "sites": [["V", "2a", 0, 0, 0], ["Pd", "4i", 0, 0, 0.2522], ["Pd", "4j", 0.5, 0, 0.1217], ["Pt", "2c", 0.5, 0.5, 0], ["Pt", "4j", 0.5, 0, 0.3803]], "relaxed_in": "r²SCAN", "starting_structure": "a calculated one from the Alexandria database"}, "ground_state": {"method": "r²SCAN", "program": "dft", "energy_above_hull_meV_per_atom": 0}, "notes_on_the_results": {"notes": ["By their coarse meshes of k-points, the list's energies can be several meV off.", "Spins are opposed in all of the V–V pairs at 3.88 Å and in all at 3.92 Å. The spins form alternating (110) layers, 2.8 Å apart.", "This is the lowest state found from seven collinear starts. The list's distances and energies, per V, are from rougher runs with fewer k-points, on the structure relaxed from parallel spins. With the full k-points, and relaxed only where that promised a gain, this state lies 6.0 meV per V below parallel spins. Relaxing this order promised next to no gain, so its structure is the one to which the parallel start relaxed. The list leaves out further states, from +64 up."]}}